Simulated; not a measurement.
{"material": "amorphous Co₇₂Ta₁₁Fe₁₀B₇", "nominal_atomic_percent": {"B": 7.0, "Co": 72.0, "Fe": 10.0, "Ta": 11.0}, "how_its_cells_were_made": "The learned potential PET-OMat-S 1.0 cooled 4 melts of about 100 atoms (starting temperature 3400 to 4000 K) at 94 to 110 K/ps, with its pressure corrected to DFT's, to 45% of their starting temperature, and then to 300 K in a few ps. VASP, in r²SCAN at one k-point, with collinear spin from a ferromagnetic start, then relaxed each glass's atoms and volume at 0 K. So fast a quench leaves more disorder than a real glass has, and the composition may really crystallise or unmix.", "cell": "Number 1 of 4. One cell's values scatter about the glass's.", "atoms_in_the_cell": {"B": 7, "Co": 72, "Fe": 10, "Ta": 11}, "structure": {"method": "A learned potential's quench, relaxed in r²SCAN by VASP.", "cubic_cell_side_angstrom": 10.434, "positions_angstrom": {"B": [[4.96, 2.16, 7.95], [9.81, 2.86, 5.35], [8.16, 9.94, 6.1], [6.38, 6.51, 4.21], [3.61, 4.38, 6.19], [2.9, 10.19, 2.58], [7.87, 3.03, 0.22]], "Co": [[9.96, 9.16, 5.55], [6.27, 8.48, 3.35], [7.98, 5.36, 6.9], [6.33, 1.34, 6.61], [3.27, 0.45, 0.29], [3.19, 1.31, 8.05], [1.62, 5.5, 6.76], [4.53, 2.45, 10.01], [10.12, 9.2, 1.5], [7.51, 9.13, 1.44], [4.85, 0.26, 3.43], [10.29, 7.53, 3.15], [2.9, 7.98, 6.6], [3.82, 1.89, 2.13], [0.34, 1.05, 4.52], [1.41, 1.04, 1.99], [10.09, 5.55, 10.32], [3.12, 3.65, 8.02], [10.33, 9.96, 8.09], [3.16, 6.1, 5.04], [3.36, 3.76, 4.22], [6.32, 6.82, 7.38], [7.6, 7.86, 5.35], [8.57, 4.12, 9.01], [5.49, 5.0, 5.27], [2.07, 5.61, 3.0], [1.67, 10.23, 6.19], [0.95, 6.94, 1.2], [2.42, 7.84, 2.87], [10.08, 3.96, 6.96], [8.64, 9.36, 3.68], [6.76, 2.3, 9.08], [4.34, 8.83, 2.06], [6.1, 2.52, 1.35], [8.85, 9.67, 9.96], [9.48, 0.8, 2.37], [0.78, 4.55, 4.65], [4.23, 10.35, 6.36], [4.55, 6.6, 3.26], [8.15, 4.94, 1.12], [8.01, 2.86, 6.84], [5.16, 6.46, 9.45], [4.29, 8.56, 10.28], [7.63, 6.18, 9.37], [1.81, 3.25, 2.56], [7.09, 0.64, 2.81], [1.09, 9.63, 3.53], [7.83, 0.23, 8.1], [0.24, 8.16, 9.67], [6.74, 8.46, 9.56], [4.33, 2.52, 6.09], [5.57, 0.19, 1.04], [10.01, 6.02, 8.12], [6.45, 4.86, 2.91], [10.11, 5.17, 2.47], [1.77, 4.77, 0.76], [4.56, 8.26, 8.03], [8.26, 4.14, 4.69], [3.78, 4.75, 9.85], [5.12, 7.59, 5.52], [2.82, 1.17, 4.24], [2.24, 2.58, 10.4], [3.4, 6.67, 1.02], [0.48, 0.45, 10.36], [8.06, 2.97, 2.48], [1.01, 1.78, 8.43], [6.36, 9.2, 6.99], [1.01, 4.15, 8.9], [6.45, 10.17, 4.94], [4.03, 5.98, 7.31], [10.15, 2.88, 3.37], [7.93, 1.05, 0.59]], "Fe": [[8.86, 7.32, 0.75], [1.37, 7.61, 4.94], [3.5, 9.06, 4.52], [9.81, 1.18, 6.65], [0.72, 7.89, 7.26], [2.01, 9.0, 0.86], [6.22, 4.41, 10.39], [8.28, 1.38, 4.76], [9.18, 1.82, 9.01], [8.17, 6.65, 3.13]], "Ta": [[5.34, 0.12, 8.94], [9.65, 6.35, 5.44], [8.57, 8.09, 7.74], [10.17, 2.97, 0.73], [2.38, 9.56, 8.67], [2.21, 6.6, 9.13], [1.75, 2.65, 6.03], [5.87, 2.63, 4.11], [6.14, 6.87, 1.25], [4.22, 4.35, 1.84], [5.8, 4.25, 7.75]]}}, "density": {"method": "The volume that VASP's r²SCAN gave after the learned potential's quench.", "known_error": "Against 31 measured amorphous metals it was 3% high on average, and its root-mean-square error in a change was 9%.", "g_per_cm3": 10.0}}